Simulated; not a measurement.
{"formula": "Ba3MgRu2O9", "space_group": "P6_3/mmc", "property": "dielectric response", "method": {"name": "r²SCAN finite displacements for the vibrations and the Born charges, by forces and Berry phases, and HSE06 perturbation theory for the electronic permittivity, at 0 K, in its magnetic order", "program": "dft", "known_error": "In our tests of this method on magnetic insulators in which HSE06 gave a value, most of them with a U, the electronic permittivity was typically 5% from the measured one (12 crystals, whose mean errors reached 10%), and the static one typically 7% (15, many measured at room temperature, whose mean errors reached 21%), but no tested crystal had a moment on a 4d or 5d metal."}, "notes": ["Perturbation theory here doesn't take r²SCAN with spin, so the electronic permittivity is HSE06's, on the same structure.", "The indices and the reflectance, at normal incidence, hold well below the gap and above the vibrations, and the polarisability is by Clausius and Mossotti's relation. A single permittivity is a mean over directions, and the single index and the reflectance follow from the mean electronic permittivity. The principal indices are listed lowest first, and the birefringence is their spread.", "Tensors have x along a and y in the plane of a and b, and a Born tensor is that of the atom at its site's listed position, with a row for each direction of the field. An element's sites are numbered in the structure's order.", "The listed frequencies are harmonic, at Γ and transverse, with each degenerate set given once. Stability away from Γ wasn't calculated.", "The remaining notes are on the crystal's structure and ground state.", "r²SCAN can choose the wrong magnetic order, or give one to a crystal that really has none."], "caution": "Some of these results are doubtful; see the notes after them.", "values": {"static_permittivity": 17.8, "electronic_permittivity": 4.82, "ionic_permittivity": 13.0, "refractive_index": 2.2, "principal_refractive_indices": [2.127, 2.127, 2.325], "birefringence": 0.198, "reflectance_below_the_gap": 0.14, "electronic_polarisability_Å3_per_formula_unit": 27.3, "static_permittivity_tensor": [[15.9, 0, 0], [0, 15.9, 0], [0, 0, 21.6]], "electronic_permittivity_tensor": [[4.52, 0, 0], [0, 4.52, 0], [0, 0, 5.41]], "born_charges_e": [{"site": "Ba1", "mean": 2.71, "tensor": [[3.14, 0, 0], [0, 3.14, 0], [0, 0, 1.86]]}, {"site": "Ba2", "mean": 2.91, "tensor": [[2.84, 0, 0], [0, 2.84, 0], [0, 0, 3.07]]}, {"site": "Mg", "mean": 3.29, "tensor": [[3.28, 0, 0], [0, 3.28, 0], [0, 0, 3.29]]}, {"site": "Ru", "mean": 4.2, "tensor": [[3.55, 0, 0], [0, 3.55, 0], [0, 0, 5.48]]}, {"site": "O1", "mean": -2.2, "tensor": [[-1.27, 0, 0], [0, -2.52, 0], [0, 0, -2.81]]}, {"site": "O2", "mean": -2.27, "tensor": [[-1.63, 0, 0], [0, -2.88, -0.65], [0, -0.93, -2.31]]}], "infrared_active_frequencies_cm-1": [96, 108, 110, 132, 220, 305, 311, 319, 336, 394, 495, 514, 653, 679], "permittivity_that_each_adds": [0.82, 0.06, 2.11, 4.68, 0.18, 0.57, 1.29, 0.98, 0.61, 0.17, 0.39, 0.43, 0.55, 0.13], "other_optical_frequencies_cm-1": [62, 64, 85, 86, 95, 98, 103, 114, 119, 125, 134, 140, 148, 162, 180, 186, 205, 224, 242, 253, 254, 260, 265, 307, 320, 328, 345, 347, 372, 380, 388, 402, 423, 428, 495, 571, 583, 585, 591, 601, 643, 716, 762, 766], "highest_polar_longitudinal_frequency_cm-1": 734}, "structure": {"cell": {"a": 5.773, "c": 14.167}, "sites": [["Ba", "2b", 0, 0, 0.25], ["Ba", "4f", "1/3", "2/3", 0.0905], ["Mg", "2a", 0, 0, 0], ["Ru", "4f", "1/3", "2/3", 0.6536], ["O", "6h", 0.5165, 0.033, 0.25], ["O", "12k", 0.1717, 0.3434, 0.5833]], "relaxed_in": "r²SCAN", "starting_structure": "a calculated one from the Materials Project"}, "ground_state": {"method": "r²SCAN", "program": "dft", "energy_above_hull_meV_per_atom": 0, "magnetic_order": "antiferromagnetic"}, "notes_on_the_results": {"notes": ["Of the 13.0 that the ions add to the mean permittivity, 4.68 comes from the vibration at 132 cm⁻¹ (kinetic energy 48% Ba, 28% Ru and 23% O), 2.11 from that at 110 cm⁻¹ (51% Ba, 29% Ru and 19% O) and 1.29 from that at 311 cm⁻¹ (85% Mg and 14% O). The lowest vibration that adds 0.1 or more is at 96 cm⁻¹ (95% Ba), and adds 0.82. The polar vibrations' mean frequency, weighted by what each adds and taken over inverse squares, is 150 cm⁻¹.", "The lowest optical vibration's kinetic energy is 59% Ba, 20% O and 17% Ru, and the highest one's 95% O.", "Where the gap without exact exchange is narrow or closed, as it is here, HSE06's electronic permittivity can be far off.", "The structure's symmetry forbids piezoelectricity.", "For comparison, the crystal was relaxed again and calculated wholly in PBEsol, with a U of 3.5 eV on Ru. Its volume there is 1.9% smaller. That gives a mean electronic permittivity of 6.32 and a static one of 20.8, with the lowest vibration at 57 cm⁻¹. That relaxation, and any run in PBEsol with phonons or Berry phases, count in this record's times, but not in its values.", "The remaining notes are on the crystal's structure and ground state.", "Against the structure on which the magnetic orders were first compared, the lowest one's relaxation strains the crystal by up to 1.8% and shifts atoms by up to 0.11 Å.", "Without a U, the gap in r²SCAN of a compound with moments on an open d shell can be several times too narrow.", "The ground state leaves out spin–orbit coupling, which is strong on Ru, and can change or remove the moments, and with them the order and any gap."]}, "run_times": {"this_property": ["r²SCAN finite-difference Γ-point phonons with their ground state (30 atoms, 108 k-points, spin-polarised): 42 min on 16 vCPUs (AMD EPYC).", "r²SCAN single point with Berry-phase polarisation, 15 runs (30 atoms, 147 k-points, spin-polarised): 2.8 to 9.2 min each on 16 vCPUs (AMD EPYC), summing to 83 min.", "HSE06 single point (30 atoms, 32 k-points, spin-polarised): 1.8 min on 16 vCPUs (AMD EPYC).", "HSE06 DFPT permittivity and Born charges with their ground state (30 atoms, 32 k-points, spin-polarised): 38 min on 32 vCPUs (AMD EPYC).", "PBEsol+U single point (30 atoms, 32 k-points, spin-polarised): 30 s on 4 vCPUs (AMD EPYC).", "PBEsol+U single point (30 atoms, 147 k-points, spin-polarised): 23 s on 16 vCPUs (AMD EPYC).", "PBEsol+U relaxation (30 atoms, 32 k-points, spin-polarised, 7 steps): 24 s on 16 vCPUs (AMD EPYC).", "PBEsol+U single point with band energies, 3 runs (30 atoms, 147 k-points, spin-polarised): from 34 s (bands at 17 k-points) to 49 s (bands at 41 k-points) on 16 vCPUs (AMD EPYC), summing to 2.1 min.", "PBEsol+U DFPT Γ-point phonons, permittivity and Born charges with their ground state (30 atoms, 108 k-points, 144-point k-mesh for the field's response in a reduced basis, spin-polarised): 37 min on 32 vCPUs (AMD EPYC).", "Together these used 74 vCPU-hours."]}}